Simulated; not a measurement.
{"formula": "Ca3O2(AsO4)", "space_group": "Cmc2_1", "property": "Bader charges", "method": {"name": "r²SCAN, with Bader's analysis of the density", "program": "our DFT code", "known_error": "In our tests on over 100 crystals, our DFT code's and VASP's mean charges of an element differed by 0.01 e in the median, and by about 0.3 e at most, in perchlorates, where our DFT code's match a calculation with all the electrons."}, "notes": ["Sites are numbered by element in the order of the structure's list, and are given only where an element's atoms differ by 0.05 e or more.", "A Bader charge is not an oxidation state: in a salt it's usually smaller, and in an alloy it also counts how the atoms share the space.", "Our own script averages the atoms' charges, and gives any maximum of the density on a bond between two like atoms of a non-metal or metalloid to those atoms.", "The remaining notes are on the crystal's structure and ground state.", "Where the moments lie on non-metals, the gap in r²SCAN can be far narrower than a hybrid functional's.", "r²SCAN can choose the wrong magnetic order, or give one to a crystal that really has none."], "caution": "The crystal's structure or ground state is in some doubt; see the notes after the results.", "values": {"mean_charges_e": {"Ca": 1.61, "As": 2.77, "O": -1.26}, "charges_of_unlike_sites_e": {"O1": -1.32, "O2": -1.32, "O3": -1.32, "O4": -1.15}, "mean_basin_volumes_Å3": {"Ca": 12.1, "As": 8.0, "O": 16.2}}, "structure": {"cell": {"a": 9.327, "b": 11.741, "c": 5.156}, "sites": [["Ca", "4a", 0, 0.1008, 0], ["Ca", "8b", 0.195, 0.3931, 0.0358], ["As", "4a", 0, 0.3054, 0.5805], ["O", "4a", 0, 0.2943, 0.2533], ["O", "4a", 0, 0.4415, 0.692], ["O", "8b", 0.1449, 0.2423, 0.7167], ["O", "8b", 0.1625, 0.0104, 0.2698]], "relaxed_in": "r²SCAN", "starting_structure": "a calculated one from the Alexandria database"}, "ground_state": {"method": "r²SCAN", "program": "our DFT code", "energy_above_hull_meV_per_atom": 72, "magnetic_order": "antiferromagnetic"}, "notes_on_the_results": {"notes": ["The remaining notes are on the crystal's structure and ground state.", "In its magnetic order, a distortion strains the crystal by up to 0.4% and shifts atoms by up to 0.06 Å, which is averaged out in the structure that is given."]}, "run_times": {"this_property": ["Our DFT code, r²SCAN single point with Bader charges (40 atoms, 72 k-points, spin-polarised): 1.9 min on 16 vCPUs (AMD EPYC)."]}}